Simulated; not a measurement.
{"formula": "Er2Be2GeO7", "space_group": "P-42_1m", "property": "lattice thermal conductivity", "of": {"temperature_K": 600}, "method": {"name": "the phonons' Boltzmann equation with three-phonon, four-phonon and isotope scattering, and wave-like tunnelling between branches, on forces from r²SCAN", "program": "Our DFT code, phono3py 4.13 and FourPhonon 1.3, with our own scripts for the force constants", "known_error": "In our test of r²SCAN near 300 K on 7 crystals with such strongly damped phonons, it was typically a factor of 1.4 from the measured value, and mostly too low."}, "notes": ["The conductivity is a mean over directions, for the perfect lattice as it is at 0 K, whether or not that survives to this temperature.", "The force constants were fitted to the forces in 58 randomly displaced supercells, with Born charges found by perturbation theory in our DFT code with r²SCAN.", "The strongest bonds set the cubic forces' share, which says little of a loosely held atom.", "The carriers' medians are weighted by the heat that each mode carries, and that of the free path needn't be the product of the other two. These medians follow whichever modes still carry the heat, so more scattering can raise them.", "Branches are counted from the lowest at each wavevector.", "The phonons' mesh has 225 wavevectors, and a listed mode's share of the heat is that of all its equivalent wavevectors together. The modes nearest Γ also stand for the longer waves that the mesh misses, so their shares, and those of the lowest frequencies, depend on the mesh. The four-phonon rates are sampled at random, so the lifetime and share of a mode that is scattered mostly that way can be far off.", "Tunnelling between branches is in the conductivity, and is left out of the shares of the heat and of the medians.", "The 4f levels of Er, which scatter phonons and hold heat in a real crystal, are left out.", "An element's sites are numbered in the order in which the structure lists them.", "Wavevectors q are in the reciprocal axes of the conventional cell.", "Our tests of these vibrations against measurement had no crystal with a partly filled 4f shell in the core.", "The remaining notes are on the crystal's structure and ground state.", "Er is calculated as trivalent, with its 4f electrons held in the core, so their moment and levels are left out. Its PAW file is pslibrary's, regenerated with an added f projector that was set by agreement with VASP.", "The gap in r²SCAN is usually too narrow, but the 4f levels that are left out, above all Pr's and Tb's, can really lie inside a wide gap, and make the real one narrower still."], "caution": "Some of these results are doubtful; see the notes after them.", "values": {"conductivity_W_per_m_K": 2.5, "conductivity_by_axis_W_per_m_K": {"a": 2.4, "b": 2.4, "c": 2.7}, "isotopically_pure_conductivity_W_per_m_K": 2.5, "conductivity_in_100_nm_grains_W_per_m_K": 2.0, "conductivity_by_axis_within_one_100_nm_grain_W_per_m_K": {"a": 2.0, "b": 2.0, "c": 1.9}, "frequency_below_which_heat_is_carried_in_100_nm_grains_cm-1": {"50%": 59, "90%": 413}, "percent_of_heat_by_the_lowest_three_branches_in_100_nm_grains": 65, "lattice_thermal_diffusivity_mm2_per_s": 0.72, "isochoric_heat_capacity_MJ_per_m3_K": 3.45, "heat_carriers": {"median_free_path_nm": 28, "median_speed_km_per_s": 3.3, "median_lifetime_ps": 6.9, "percent_of_heat_capacity_that_carries_half_the_heat": 0.26}, "frequency_below_which_heat_is_carried_cm-1": {"50%": 51, "90%": 321}, "percent_of_heat_by_frequency_cm-1": {"0 to 100": 79, "100 to 200": 7, "200 to 300": 4, "300 to 400": 3, "400 to 500": 2, "500 to 600": 1, "over 600": 5}, "percent_of_heat_by_branch": {"1": 17, "2": 37, "3": 20, "4": 3, "5": 0, "6": 1, "7 to 72": 21}, "modes_that_carry_the_most_heat": [{"branch": 3, "at": "q = (0, 0, 1/9)", "equivalent_wavevectors": 2, "frequency_cm-1": 51, "speed_km_per_s": 6.3, "lifetime_ps": 26, "percent_of_heat": 13.2}, {"branch": 2, "at": "q = (1/5, 0, 1/9)", "equivalent_wavevectors": 8, "frequency_cm-1": 44, "speed_km_per_s": 3.4, "lifetime_ps": 21, "percent_of_heat": 12.5}, {"branch": 2, "at": "q = (1/5, 0, 0)", "equivalent_wavevectors": 4, "frequency_cm-1": 35, "speed_km_per_s": 3.6, "lifetime_ps": 20, "percent_of_heat": 8.2}, {"branch": 1, "at": "q = (1/5, 0, 1/9)", "equivalent_wavevectors": 8, "frequency_cm-1": 42, "speed_km_per_s": 3.3, "lifetime_ps": 9.4, "percent_of_heat": 5.2}, {"branch": 2, "at": "q = (1/5, 1/5, 1/9)", "equivalent_wavevectors": 8, "frequency_cm-1": 54, "speed_km_per_s": 3.3, "lifetime_ps": 10, "percent_of_heat": 5.2}, {"branch": 3, "at": "q = (1/5, 0, 0)", "equivalent_wavevectors": 4, "frequency_cm-1": 56, "speed_km_per_s": 5.3, "lifetime_ps": 5.7, "percent_of_heat": 5.2}, {"branch": 1, "at": "q = (1/5, 0, 0)", "equivalent_wavevectors": 4, "frequency_cm-1": 29, "speed_km_per_s": 3.1, "lifetime_ps": 8.4, "percent_of_heat": 2.5}, {"branch": 4, "at": "q = (1/5, 1/5, 0)", "equivalent_wavevectors": 4, "frequency_cm-1": 81, "speed_km_per_s": 4.8, "lifetime_ps": 3.1, "percent_of_heat": 1.9}], "heat_capacity_weighted_anharmonic_linewidth_percent_of_frequency": 5.2, "cubic_forces_at_classical_thermal_displacements_percent_of_harmonic": 21, "four_phonon_percent_of_heat_carrying_phonons_scattering": 16, "tunnelling_percent_of_conductivity": 28}, "structure": {"cell": {"a": 7.332, "c": 4.75}, "sites": [["Er", "4e", 0.1578, 0.6578, 0.4939], ["Be", "4e", 0.3643, 0.8643, 0.0498], ["Ge", "2a", 0, 0, 0], ["O", "2c", 0, 0.5, 0.8104], ["O", "4e", 0.3577, 0.8577, 0.7177], ["O", "8f", 0.0822, 0.1706, 0.78]], "relaxed_in": "r²SCAN", "starting_structure": "a measured one from the Crystallography Open Database"}, "ground_state": {"method": "r²SCAN", "program": "our DFT code", "energy_above_hull_meV_per_atom": 0, "magnetic_order_without_4f_moments": "none"}, "notes_on_the_results": {"notes": ["The conductivity would be 15% higher without four-phonon scattering, and unchanged in the relaxation-time approximation.", "Our own correction for the longest sound waves, which phono3py's mesh samples poorly, gives 16% of the conductivity.", "The grains' walls are taken to scatter every phonon. The conductivity in grains includes 0.70 W/(m K) of tunnelling, which was calculated again with the walls' scattering added to the modes' widths. The values by axis within one grain include tunnelling.", "Tunnelling isn't calculated again for the mean values without four-phonon scattering and with one isotope of each element, but is held at 0.70 W/(m K).", "By the fitted force constants, the lowest optical mode at Γ is 86 cm⁻¹, moving the atoms mostly along c, with 83% of its kinetic energy on Er and 12% on O; and the lowest mode of the waves that double the cell, at X, is 63 cm⁻¹, moving the atoms mostly along c, with 70% of its kinetic energy on Er and 18% on O (11% on O3). A mode can be low because its atoms are heavy, so these shares needn't show which atom is held most loosely.", "At 600 K its phonons are strongly damped. Heat then also shifts their frequencies, which is left out, and can change the value by a third or more.", "A separate calculation of its harmonic spectrum, by frozen waves, found no imaginary mode at its own wavevectors."]}, "run_times": {"this_property": ["Drawing of randomly displaced supercells: 2 s on 4 vCPUs (AMD EPYC).", "Our DFT code, r²SCAN single point, 58 runs: from 9 s (96 atoms, 4 k-points) to 26 s (120 atoms, 2×2×2 k-mesh) on 16 vCPUs, summing to 15 min.", "Our DFT code, r²SCAN single point, 4 runs (72 atoms, 4 k-points): 22 to 23 s each on 4 vCPUs (AMD EPYC), summing to 91 s.", "Our DFT code, r²SCAN DFPT permittivity and Born charges with their ground state (24 atoms, 48 k-points): 78 s on 16 vCPUs (AMD EPYC).", "phono3py and FourPhonon, phonon Boltzmann transport with three-phonon scattering and randomly sampled four-phonon processes, after a fit of force constants to given forces (24 atoms, 225 three-phonon q-points): 5.2 min on 16 vCPUs (AMD EPYC).", "Together these used 5.9 vCPU-hours."]}}